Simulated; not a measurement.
{"formula": "SeF", "space_group": "P1", "property": "Bader charges", "method": {"name": "r²SCAN+rVV10, with Bader's analysis of the density", "program": "our DFT code", "known_error": "In our tests on over 100 crystals, our DFT code's and VASP's mean charges of an element differed by 0.01 e in the median, and by about 0.3 e at most, in perchlorates, where our DFT code's match a calculation with all the electrons."}, "notes": ["Sites are numbered by element in the order of the structure's list, and are given only where an element's atoms differ by 0.05 e or more.", "A Bader charge is not an oxidation state: in a salt it's usually smaller, and in an alloy it also counts how the atoms share the space.", "Our own script averages the atoms' charges, and gives any maximum of the density on a bond between two like atoms of a non-metal or metalloid to those atoms.", "The remaining notes are on the crystal's structure and ground state.", "The gap of a halide in r²SCAN+rVV10 is typically 25 to 35% too narrow, by our tests."], "structure": {"cell": {"a": 4.844, "b": 5.75, "c": 5.786, "alpha": 74.22, "beta": 86.77, "gamma": 73.21}, "sites": [["Se", "1a", 0, 0, 0], ["Se", "1a", 0.0685, 0.4179, 0.7613], ["Se", "1a", 0.4053, 0.3695, 0.4462], ["Se", "1a", 0.6375, 0.6387, 0.509], ["F", "1a", 0.1156, 0.1047, 0.2473], ["F", "1a", 0.3809, 0.8671, 0.9501], ["F", "1a", 0.6311, 0.2337, 0.015], ["F", "1a", 0.92, 0.9617, 0.7045]], "relaxed_in": "r²SCAN+rVV10", "starting_structure": "a calculated one from the Alexandria database"}, "values": {"mean_charges_e": {"Se": 0.67, "F": -0.67}, "charges_of_unlike_sites_e": {"Se1": 1.92, "Se2": 0.28, "Se3": 0.28, "Se4": 0.18}, "mean_basin_volumes_Å3": {"Se": 22.7, "F": 14.4}}, "ground_state": {"method": "r²SCAN+rVV10", "program": "our DFT code", "energy_above_hull_meV_per_atom": 96, "magnetic_order": "none"}, "notes_on_the_results": {"notes": ["The remaining notes are on the crystal's structure and ground state.", "Another structure of this formula, one from Alexandria in space group P1 too but with its atoms arranged differently, lies 63 meV per atom below the crystal."]}, "run_times": {"this_property": ["Our DFT code, r²SCAN+rVV10 single point with Bader charges (8 atoms, 280 k-points): 22 s on 16 vCPUs (Intel Xeon)."]}}